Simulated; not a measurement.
{"series": "A metal's adatom takes a ligand from the terrace and desorbs (the metal and its face: Al on NiAl(110); the atoms of that element that it already has: 0; its other ligands, which are O atoms: 0; the atoms of that element on the cell's terrace: 1)", "what_changes": "the element that it takes", "about": "These values are gathered from the members' own records, and the series may have further members that aren't given here. A pair of members is compared in the methods that have both. The methods disagree on it if two put it in opposite orders, each by more than any stated margin, and it's otherwise too close to tell if one is within that margin. Signs are counted likewise. A percentage is null where the mean size is within the margin. Agreement between methods doesn't show that they're right.", "quantities": [{"quantity": "the barrier to the ligand's uptake, from the lowest earlier minimum, in eV", "methods_and_checks": ["Plane-wave PAW DFT on slabs in the DFT code, with no zero-point terms. A learned potential proposed the structures, r²SCAN+rVV10 converged them, and any other method is a single point on those. This sort of step hasn't been checked against measurements. In a related check of 14 measured bonds of H, O, Cl and I atoms to metals, r²SCAN+rVV10 overbound by a mean 12% (28% in the four with a halogen), where RPBE erred by 5%. RPBE has no dispersion term, so can put a state that dispersion binds, as it does a large adsorbed molecule, far too high. The methods' agreement is therefore also counted without it. Each member's path starts from just one arrangement. So a difference of several tenths of an eV, or as much as a barrier itself, may only reflect the side from which the ligand comes, or a missed path."], "members": [{"member": "F", "note": "Its own record lists a doubt.", "r²SCAN+rVV10": 0.08, "rev-vdW-DF2": 0.03, "RPBE": 0.04}, {"member": "Cl", "note": "The barrier counts from before a move of 2.9 Å to the path's start, whose own saddle wasn't located. ", "r²SCAN+rVV10": 0.12, "rev-vdW-DF2": 0.02, "RPBE": -0.02}, {"member": "Br", "note": "The barrier counts from before a move of 2.8 Å to the path's start, whose own saddle wasn't located. ", "r²SCAN+rVV10": 0.14, "rev-vdW-DF2": 0.05, "RPBE": 0.01}], "agreement": {"margin": 0.03, "all methods but RPBE": {"on_each_member's_sign": {"agree": 1, "disagree": 0, "too_close_to_tell": 2}, "on_each_pair's_order": {"agree": 0, "disagree": 0, "too_close_to_tell": 3}}, "all methods": {"on_each_member's_sign": {"agree": 0, "disagree": 0, "too_close_to_tell": 3}, "on_each_pair's_order": {"agree": 0, "disagree": 1, "too_close_to_tell": 2}}, "rev-vdW-DF2 against r²SCAN+rVV10": {"on_each_member's_sign": {"agree": 1, "disagree": 0, "too_close_to_tell": 2}, "on_each_pair's_order": {"agree": 0, "disagree": 0, "too_close_to_tell": 3}, "mean_difference": -0.08, "mean_absolute_difference_as_percent_of_the_mean_size": 70.6, "mean_absolute_difference_in_changes_between_members_as_percent_of_their_mean_size": 83.3}, "RPBE against r²SCAN+rVV10": {"on_each_member's_sign": {"agree": 1, "disagree": 0, "too_close_to_tell": 2}, "on_each_pair's_order": {"agree": 0, "disagree": 1, "too_close_to_tell": 2}, "mean_difference": -0.103, "mean_absolute_difference_as_percent_of_the_mean_size": 91.2, "mean_absolute_difference_in_changes_between_members_as_percent_of_their_mean_size": 166.7}}}, {"quantity": "the reaction energy of the ligand's uptake, to the lowest adsorbed product found, in eV", "methods_and_checks": ["Plane-wave PAW DFT on slabs in the DFT code, with no zero-point terms. A learned potential proposed the structures, r²SCAN+rVV10 converged them, and any other method is a single point on those. This sort of step hasn't been checked against measurements. In a related check of 14 measured bonds of H, O, Cl and I atoms to metals, r²SCAN+rVV10 overbound by a mean 12% (28% in the four with a halogen), where RPBE erred by 5%. RPBE has no dispersion term, so can put a state that dispersion binds, as it does a large adsorbed molecule, far too high. The methods' agreement is therefore also counted without it."], "members": [{"member": "F", "note": "Its own record lists a doubt.", "r²SCAN+rVV10": -1.51, "rev-vdW-DF2": -1.28, "RPBE": -1.45}, {"member": "Cl", "r²SCAN+rVV10": -1.23, "rev-vdW-DF2": -1.14, "RPBE": -1.52}, {"member": "Br", "r²SCAN+rVV10": -1.0, "rev-vdW-DF2": -0.92, "RPBE": -1.3}], "agreement": {"margin": 0.03, "all methods but RPBE": {"on_each_member's_sign": {"agree": 3, "disagree": 0}, "on_each_pair's_order": {"agree": 3, "disagree": 0}}, "all methods": {"on_each_member's_sign": {"agree": 3, "disagree": 0}, "on_each_pair's_order": {"agree": 2, "disagree": 1}}, "rev-vdW-DF2 against r²SCAN+rVV10": {"on_each_member's_sign": {"agree": 3, "disagree": 0}, "on_each_pair's_order": {"agree": 3, "disagree": 0}, "mean_difference": 0.133, "mean_absolute_difference_as_percent_of_the_mean_size": 10.7, "mean_absolute_difference_in_changes_between_members_as_percent_of_their_mean_size": 29.4}, "RPBE against r²SCAN+rVV10": {"on_each_member's_sign": {"agree": 3, "disagree": 0}, "on_each_pair's_order": {"agree": 2, "disagree": 1}, "mean_difference": -0.177, "mean_absolute_difference_as_percent_of_the_mean_size": 17.4, "mean_absolute_difference_in_changes_between_members_as_percent_of_their_mean_size": 70.6}}}, {"quantity": "the desorption energy of the lowest adsorbed product found, in eV", "methods_and_checks": ["Plane-wave PAW DFT on slabs in the DFT code, with no zero-point terms. A learned potential proposed the structures, r²SCAN+rVV10 converged them, and any other method is a single point on those. This sort of step hasn't been checked against measurements. In a related check of 14 measured bonds of H, O, Cl and I atoms to metals, r²SCAN+rVV10 overbound by a mean 12% (28% in the four with a halogen), where RPBE erred by 5%. RPBE has no dispersion term, so can put a state that dispersion binds, as it does a large adsorbed molecule, far too high. The methods' agreement is therefore also counted without it."], "members": [{"member": "F", "note": "Its own record lists a doubt.", "r²SCAN+rVV10": 2.71, "rev-vdW-DF2": 2.14, "RPBE": 1.87}, {"member": "Cl", "r²SCAN+rVV10": 2.86, "rev-vdW-DF2": 2.31, "RPBE": 1.97}, {"member": "Br", "r²SCAN+rVV10": 2.88, "rev-vdW-DF2": 2.33, "RPBE": 1.97}], "agreement": {"margin": 0.03, "all methods but RPBE": {"on_each_member's_sign": {"agree": 3, "disagree": 0}, "on_each_pair's_order": {"agree": 2, "disagree": 0, "too_close_to_tell": 1}}, "all methods": {"on_each_member's_sign": {"agree": 3, "disagree": 0}, "on_each_pair's_order": {"agree": 2, "disagree": 0, "too_close_to_tell": 1}}, "rev-vdW-DF2 against r²SCAN+rVV10": {"on_each_member's_sign": {"agree": 3, "disagree": 0}, "on_each_pair's_order": {"agree": 2, "disagree": 0, "too_close_to_tell": 1}, "mean_difference": -0.557, "mean_absolute_difference_as_percent_of_the_mean_size": 19.8, "mean_absolute_difference_in_changes_between_members_as_percent_of_their_mean_size": 11.8}, "RPBE against r²SCAN+rVV10": {"on_each_member's_sign": {"agree": 3, "disagree": 0}, "on_each_pair's_order": {"agree": 2, "disagree": 0, "too_close_to_tell": 1}, "mean_difference": -0.88, "mean_absolute_difference_as_percent_of_the_mean_size": 31.2, "mean_absolute_difference_in_changes_between_members_as_percent_of_their_mean_size": 41.2}}}, {"quantity": "the reaction energy, to the product in the gas, in eV", "methods_and_checks": ["Plane-wave PAW DFT on slabs in the DFT code, with no zero-point terms. A learned potential proposed the structures, r²SCAN+rVV10 converged them, and any other method is a single point on those. This sort of step hasn't been checked against measurements. In a related check of 14 measured bonds of H, O, Cl and I atoms to metals, r²SCAN+rVV10 overbound by a mean 12% (28% in the four with a halogen), where RPBE erred by 5%. RPBE has no dispersion term, so can put a state that dispersion binds, as it does a large adsorbed molecule, far too high. The methods' agreement is therefore also counted without it."], "members": [{"member": "F", "note": "Its own record lists a doubt.", "r²SCAN+rVV10": 1.2, "rev-vdW-DF2": 0.85, "RPBE": 0.43}, {"member": "Cl", "r²SCAN+rVV10": 1.64, "rev-vdW-DF2": 1.17, "RPBE": 0.45}, {"member": "Br", "r²SCAN+rVV10": 1.89, "rev-vdW-DF2": 1.41, "RPBE": 0.67}], "agreement": {"margin": 0.03, "all methods but RPBE": {"on_each_member's_sign": {"agree": 3, "disagree": 0}, "on_each_pair's_order": {"agree": 3, "disagree": 0}}, "all methods": {"on_each_member's_sign": {"agree": 3, "disagree": 0}, "on_each_pair's_order": {"agree": 2, "disagree": 0, "too_close_to_tell": 1}}, "rev-vdW-DF2 against r²SCAN+rVV10": {"on_each_member's_sign": {"agree": 3, "disagree": 0}, "on_each_pair's_order": {"agree": 3, "disagree": 0}, "mean_difference": -0.433, "mean_absolute_difference_as_percent_of_the_mean_size": 27.5, "mean_absolute_difference_in_changes_between_members_as_percent_of_their_mean_size": 18.8}, "RPBE against r²SCAN+rVV10": {"on_each_member's_sign": {"agree": 3, "disagree": 0}, "on_each_pair's_order": {"agree": 2, "disagree": 0, "too_close_to_tell": 1}, "mean_difference": -1.06, "mean_absolute_difference_as_percent_of_the_mean_size": 67.2, "mean_absolute_difference_in_changes_between_members_as_percent_of_their_mean_size": 65.2}}}]}